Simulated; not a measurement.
{"formula": "AuSnPSe3", "space_group": "P-1", "property": "band gap", "method": {"name": "HSE06, without phonons or spin–orbit coupling, but for the values that name the coupling", "program": "dft", "known_error": "In our tests on 150 semiconductors to which it gave 1 to 4 eV, HSE06 missed the measured gap by 0.3 eV on average, and was up to about 1 eV too narrow in ionic ones."}, "notes": ["HSE06's band edges were sought on its k-mesh, at points where the ground state's bands lie at or near their edges, and where its own levels pointed to a narrower gap. So a place that symmetry doesn't fix is usually taken from those bands, and is only rough.", "The change that spin–orbit coupling makes to the gap is from HSE06 made self-consistent with it.", "Coordinates of k are in the reciprocal axes of the conventional cell."], "values": {"band_gap_eV": 1.1, "gap_type": "indirect", "valence_top_at": "near k = (0.5, 0.44, −0.04)", "conduction_bottom_at": "near k = (0.53, 0.42, 0.43)", "least_direct_gap_eV": 1.48, "least_direct_gap_at": "near k = (0.52, 0.39, 0.4)", "band_gap_with_spin_orbit_eV": 1.07, "least_direct_gap_with_spin_orbit_eV": 1.43}, "structure": {"cell": {"a": 6.771, "b": 6.832, "c": 8.437, "alpha": 69.28, "beta": 89.81, "gamma": 63.37}, "sites": [["Au", "2i", 0.1391, 0.313, 0.4333], ["Sn", "2i", 0.3002, 0.5968, 0.6903], ["P", "2i", 0.1244, 0.8976, 0.1644], ["Se", "2i", 0.2019, 0.0369, 0.7357], ["Se", "2i", 0.2524, 0.5195, 0.1696], ["Se", "2i", 0.3754, 0.8347, 0.3809]], "relaxed_in": "r²SCAN+rVV10", "starting_structure": "a calculated one from the Alexandria database"}, "ground_state": {"method": "r²SCAN+rVV10", "program": "dft", "energy_above_hull_meV_per_atom": 133, "band_gap_eV": 0.74, "band_gap_with_spin_orbit_eV": 0.7, "magnetic_order": "none"}, "run_times": {"this_property": ["HSE06 single point with band energies (12 atoms, 48 k-points, bands at 10 k-points): 27 s on 32 vCPUs (AMD EPYC).", "HSE06 single point with band energies (12 atoms, 12 k-points, bands at 3 k-points): 17 s on 16 vCPUs (AMD EPYC).", "HSE06+SOC single point with band energies (12 atoms, 12 k-points, bands at 3 k-points): 63 s on 32 vCPUs (AMD EPYC).", "Together these used 53 vCPU-minutes."]}}